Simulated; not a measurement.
{"formula": "SiP2O7", "space_group": "P6_3/m", "property": "point defect", "of": {"defect": "C on O's site", "site": ["O", "12i", 0.0637, 0.3298, 0.086]}, "method": {"name": "HSE06 supercell at one k-point, with the atoms held where r²SCAN left them after a search in PBEsol, and corrected for its size", "program": "VASP 6.6.1, with our DFT code for the band gap and the permittivities, and pydefect 0.10.1 for the correction"}, "notes": ["Only the nearest neighbours are listed, so longer bonds may be left out.", "The remaining notes are on the crystal's structure and ground state.", "A real form can lie above another if it is made at high pressure or temperature. DFT can also misrank two forms, as r²SCAN puts rutile above anatase, and hcp Co above bcc.", "The gap in r²SCAN is typically 20 to 30% too narrow, by our tests."], "caution": "Some of these results are doubtful; see the notes after them.", "structure": {"cell": {"a": 4.718, "c": 12.032}, "sites": [["Si", "2b", 0, 0, 0], ["P", "4f", "1/3", "2/3", 0.12], ["O", "2c", "1/3", "2/3", 0.25], ["O", "12i", 0.0637, 0.3298, 0.086]], "relaxed_in": "r²SCAN", "starting_structure": "a measured one from the Crystallography Open Database"}, "values": {"host_band_gap_eV": 8.19, "stable_charges": null, "transition_levels": [{"charges": "+2/+1", "above_valence_band_eV": 1.95, "below_conduction_band_eV": 6.24}, {"charges": "+1/0", "above_valence_band_eV": null, "below_conduction_band_eV": null}, {"charges": "0/-1", "above_valence_band_eV": null, "below_conduction_band_eV": null}, {"charges": "-1/-2", "above_valence_band_eV": 4.25, "below_conduction_band_eV": 3.93}]}, "ground_state": {"method": "r²SCAN", "program": "our DFT code", "energy_above_hull_meV_per_atom": 6, "magnetic_order": "none"}, "notes_on_the_results": {"notes": ["Charges from +2 to −2 were calculated, in a supercell of 80 atoms whose images lie 9.4 Å apart. There, at one mean-value k-point, away from Γ, VASP relaxed 16 defect structures with PBEsol, and then, with r²SCAN, the best at each charge that the defect held. A relaxation stops, often at its first step in the second functional, once it is predicted to gain under 4 meV more in the first or 8 meV in the second, and that gain is counted. One that runs out of steps may have up to 50 meV left. The size correction (after Kumagai and Oba) uses a static permittivity of 5.6 to 6.1 by axis. Of two sites it is on the one that is lowest at a charge of −2, by 0.12 eV in PBEsol. Its other charges were started only there, and on another site its levels may differ.", "VASP then ran HSE06 on five of the defect's structures and on the perfect cell, with the atoms held. Those are the states that were stable in r²SCAN or might become so, and the hybrid hasn't tested any other charge. The valence-band top is the perfect cell's highest level, moved by r²SCAN's step from its k-point to the true top, and the gap of 8.2 eV is HSE06's by our DFT code.", "The study in r²SCAN has these doubts. The closed shell at a charge of 0 came out unstable beside a stable open one, from whose structure it wasn't started. So a lower form or spin of it may have been missed, and its energy and levels aren't settled. That charge may be the lowest in mid-gap, so the energy there isn't settled. The hybrid ran only on its structures, so a level beside a charge of 0 isn't settled here either.", "As the Fermi level rises through the gap, the defect's charge seems to go from +2 to +1, then 0, then −1, then −2. (+2/+1) lies 1.95 eV above the valence-band top and 6.24 eV below the conduction-band bottom. (+1/0) isn't settled, and came out 4.20 eV above the valence-band top and 3.98 eV below the conduction-band bottom. (0/−1) isn't settled, and came out 4.22 eV above the valence-band top and 3.97 eV below the conduction-band bottom. (−1/−2) lies 4.25 eV above the valence-band top and 3.93 eV below the conduction-band bottom.", "Counting from the valence-band top, the study from r²SCAN's energies, in the same gap, has (+2/+1) at 1.94 eV; (+1/−1) at 4.17 eV; (−1/−2) at 4.38 eV. Not all of that study's levels are settled.", "At a charge of −2, it has 2 P at 1.66 to 1.73 Å and 1 Si at 1.87 Å, where O had 1 P at 1.51 Å and 1 Si at 1.77 Å, and lies 0.4 Å off the site, and one P atom has moved 1.1 Å towards the defect's site. At a charge of −1, with one unpaired electron and 71% of the atoms' spin on one C, it has 2 P at 1.74 to 1.81 Å and 1 Si at 1.91 Å, where O had 1 P at 1.51 Å and 1 Si at 1.77 Å, and lies 0.4 Å off the site, and one P atom has moved 0.9 Å towards the defect's site. At a charge of 0, it has 1 O at 1.55 Å, 1 P at 1.66 Å and 1 Si at 1.86 Å, where O had 1 P at 1.51 Å and 1 Si at 1.77 Å, and lies 0.7 Å off the site. At a charge of +1, with one unpaired electron and 71% of the atoms' spin on one C, it has 1 O at 1.43 Å and 1 Si at 1.93 Å, where O had 1 P at 1.51 Å and 1 Si at 1.77 Å (of which 1 P is now 1.76 Å away), and lies 0.7 Å off the site, and one O atom has moved 0.8 Å towards the defect's site. At a charge of +2, it has 1 O at 1.31 Å and 1 Si at 1.96 Å, where O had 1 P at 1.51 Å and 1 Si at 1.77 Å (of which 1 P is now 1.86 Å away), and lies 0.8 Å off the site, and one O atom has moved 0.9 Å towards the defect's site.", "At a charge of +2, HSE06 leaves a force of 1.2 eV/Å, net of any in the perfect cell, on an atom, so that state might gain up to some tenths of an eV by relaxing.", "HSE06 often makes so wide a gap too narrow, by a few tenths of an eV or, in the widest, by over 2 eV, so levels may lie further from one edge or both than is given, and one just inside the true gap may be missed.", "The remaining notes are on the crystal's structure and ground state.", "The crystal's relaxation began in space group P6_3 with 20 atoms in the primitive cell, and ended within 0.03 Å of the higher symmetry of space group P6_3/m.", "The crystal lies 6 meV per atom above another structure of this formula, a measured one (COD 8103663) in space group P2_1/c."], "on_the_method": {"known_error": "Only two deep acceptors' levels were checked, which were 0.06 and 0.13 eV deeper than measured."}}, "run_times": {"this_property": ["Our DFT code, r²SCAN single point (20 atoms, 50 k-points): 8 s on 4 vCPUs (AMD EPYC).", "Our DFT code, HSE06 single point with band energies (20 atoms, 32 k-points, bands at 1 k-point): 27 s on 16 vCPUs (AMD EPYC).", "Our DFT code, r²SCAN single point with band energies (20 atoms, 108 k-points, bands at 4 k-points): 10 s on 4 vCPUs (AMD EPYC).", "Our DFT code, r²SCAN DFPT Γ-point phonons, permittivity and Born charges with their ground state (20 atoms, 50 k-points, further k-points of its own for the field's response): 24 s on 16 vCPUs (AMD EPYC).", "pydefect, finite-size charge corrections, 21 runs: 2 to 4 s each on 4 vCPUs, summing to 55 s.", "Its runs, timed or not, include those on the perfect crystal, and the semilocal search for the defect's structures."]}}